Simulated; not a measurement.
{"formula": "Ru2GaAl", "space_group": "P4/mmm", "property": "electric field gradients and quadrupole couplings", "method": {"name": "r²SCAN", "program": "dft", "known_error": "In our tests on 74 crystals, 83 quadrupole couplings of various elements lay typically 10% from the measured ones, and within 25% four times in five, though small ones can be far off."}, "notes": ["The gradients are for atoms at rest. Vzz is the tensor's principal value of largest size. A coupling is the size of eQVzz/h, for the isotope's tabulated quadrupole moment Q (Stone, IAEA, INDC(NDS)-0833, 2021)."], "caution": "Some of these results are doubtful; see the notes after them.", "structure": {"cell": {"a": 4.226, "c": 2.992}, "sites": [["Ru", "2e", 0, 0.5, 0.5], ["Ga", "1a", 0, 0, 0], ["Al", "1c", 0.5, 0.5, 0]], "relaxed_in": "r²SCAN", "starting_structure": "a calculated one from the Alexandria database"}, "values": {"sites": {"Ru": {"Vzz_1e21_V_per_m2": -1.66, "asymmetry": 0.72, "isotope": "101Ru", "quadrupole_coupling_size_MHz": 18.4, "highest_NQR_line_MHz": 5.11}, "Ga": {"Vzz_1e21_V_per_m2": 1.0, "asymmetry": 0.0, "isotope": "69Ga", "quadrupole_coupling_size_MHz": 4.12, "highest_NQR_line_MHz": 2.06}, "Al": {"Vzz_1e21_V_per_m2": -0.37, "asymmetry": 0.0, "Vzz_axis": "along c", "isotope": "27Al", "quadrupole_coupling_size_MHz": 1.32, "highest_NQR_line_MHz": 0.396}}}, "ground_state": {"method": "r²SCAN", "program": "dft", "energy_above_hull_meV_per_atom": 0, "magnetic_order": "none"}, "notes_on_the_results": {"notes": ["By Löwdin's projections, Al's p orbital along the axis of Vzz holds 0.71 electrons, and the two across it 0.68 each on average. These counts move charge from anions to cations, so they compare only between sites with like neighbours, and to about 0.03 electron. In our tests an imbalance of under 0.2 electron followed the gradient poorly.", "At Ru and Ga, a coarser mesh of k-points may change the gradient by up to a quarter, or by 0.04 × 10²¹ V/m² where it is small."]}, "run_times": {"this_property": ["r²SCAN single point with electric field gradients (4 atoms, 18,772 k-points): 12 s on 16 vCPUs (AMD EPYC).", "r²SCAN single point with electric field gradients (4 atoms, 7,056 k-points): 18 s on 4 vCPUs (AMD EPYC).", "r²SCAN single point (4 atoms, 3,872 k-points): 15 s on 4 vCPUs (AMD EPYC).", "Together these used 5.4 vCPU-minutes."]}}